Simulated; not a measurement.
{"formula": "La5Mg2Sn", "space_group": "I4/mmm", "property": "plasma frequency and Fermi velocity", "method": {"name": "r²SCAN", "program": "The DFT code and BoltzTraP2 26.3.1", "known_error": "In our tests on 28 metals, its plasma frequencies missed the measured ones by 13% in the median and were mostly too high, most of all in the magnets Fe and FeSn, at 1.7 and 2.6 times the measured."}, "notes": ["BoltzTraP2 interpolated the bands from 702 irreducible k-points. The sums over the Fermi surface are at 300 K, without spin–orbit coupling. The plasma frequency is Drude's, unscreened. All electrons are taken to have one mean free path λ, which isn't calculated. Correlations that make electrons heavier are left out.", "These are the figures of the magnetic order that is given, and can change much with that order.", "The remaining notes are on the crystal's structure and ground state.", "r²SCAN can give a metal moments that are too large, or that the real one lacks, and can choose the wrong order."], "structure": {"cell": {"a": 8.32, "c": 7.482}, "sites": [["La", "2a", 0, 0, 0], ["La", "8f", 0.25, 0.25, 0.25], ["Mg", "4c", 0, 0.5, 0], ["Sn", "2b", 0, 0, 0.5]], "relaxed_in": "r²SCAN", "starting_structure": "a calculated one from the Alexandria database"}, "values": {"plasma_frequency_eV": 2.56, "rms_fermi_velocity_1e5_m_per_s": 2.85, "resistivity_times_mean_free_path_1e-16_ohm_m2": 22.9, "lowest_plasma_frequency_eV": 2.15, "highest_plasma_frequency_eV": 3.22, "resistivity_times_mean_free_path_along_best_axis_1e-16_ohm_m2": 15.1, "resistivity_times_mean_free_path_along_worst_axis_1e-16_ohm_m2": 30.8}, "ground_state": {"method": "r²SCAN", "program": "dft", "energy_above_hull_meV_per_atom": 90, "magnetic_order": "antiferromagnetic"}, "notes_on_the_results": {"notes": ["The plasma frequency is 2.15 eV in the ab plane and 3.22 along c, with a root mean square of 2.56. On their own k-mesh, these sums have 0.99 states per eV and atom at the Fermi level.", "The resistivity times λ is 30.8 × 10⁻¹⁶ Ω m² in the ab plane and 15.1 along c, with a harmonic mean of 22.9.", "The remaining notes are on the crystal's structure and ground state.", "Another structure of this formula, one built by analogy with a form of La₅Zn₂Sn, in space group I4/mcm, lies 17 meV per atom below the crystal."]}, "run_times": {"this_property": ["r²SCAN single point with band energies, 9 runs (16 atoms, 180 k-points, spin-polarised): from 30 s (bands at 54 k-points) to 2.6 min (bands at 702 k-points) on 16 vCPUs (AMD EPYC), summing to 13 min.", "BoltzTraP2, band interpolation and Boltzmann transport, 5 runs (16 atoms): from 5 s (24 bands, 26 irreducible k-points) to 10 s (28 bands, 702 irreducible k-points) on 4 vCPUs (AMD EPYC), summing to 33 s.", "Together these used 3.5 vCPU-hours."]}}